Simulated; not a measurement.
{"formula": "SiP", "space_group": "R-3m", "property": "band gap", "method": {"name": "HSE06, without phonons or spin–orbit coupling, but for the values that name the coupling", "program": "dft", "known_error": "In our tests on 150 semiconductors to which it gave 1 to 4 eV, HSE06 missed the measured gap by 0.3 eV on average, and was up to about 1 eV too narrow in ionic ones."}, "notes": ["HSE06's band edges were sought on its k-mesh, at points where the ground state's bands lie at or near their edges, and where its own levels pointed to a narrower gap. So a place that symmetry doesn't fix is usually taken from those bands, and is only rough.", "Coordinates of k are in the reciprocal axes of the conventional cell."], "values": {"band_gap_eV": 1.1, "gap_type": "indirect", "valence_top_at": "zone-boundary point k = (0, 0, 1.5)", "conduction_bottom_at": "near k = (0, 0.47, 0.85)", "least_direct_gap_eV": 2.72, "least_direct_gap_at": "near k = (0, 0.24, 0.83)", "band_gap_with_spin_orbit_eV": 1.1}, "measured": ["Measured on SiP (Cmc21): band gap 1.71 eV."], "structure": {"cell": {"a": 3.527, "c": 22.805}, "sites": [["Si", "6c", 0, 0, 0.0512], ["P", "6c", 0, 0, 0.2388]], "relaxed_in": "r²SCAN+rVV10", "starting_structure": "a calculated one from the Alexandria database"}, "ground_state": {"method": "r²SCAN+rVV10", "program": "dft", "energy_above_hull_meV_per_atom": 0, "band_gap_eV": 0.69, "magnetic_order": "none"}, "notes_on_the_results": {"notes": ["Spin–orbit coupling doesn't change the gap in r²SCAN on this structure, and so is taken not to change HSE06's."]}, "run_times": {"this_property": ["HSE06 single point with band energies (4 atoms, 256 k-points, bands at 2 k-points): 9 s on 16 vCPUs (AMD EPYC).", "r²SCAN single point, 2 runs (4 atoms): 6 s (578 k-points) and 8 s (121 k-points) on 4 vCPUs (AMD EPYC).", "r²SCAN single point with band energies, 3 runs (4 atoms, 338 k-points): from 6 s (bands at 31 k-points) to 7 s (bands at 157 k-points) on 4 vCPUs (AMD EPYC), summing to 19 s.", "r²SCAN+SOC single point with band energies (4 atoms, 242 k-points, with a search for the band edges over many further k-points): 10 s on 16 vCPUs (AMD EPYC).", "Together these used 7.3 vCPU-minutes.", "Of these, the runs added for a study of the band edges with spin–orbit coupling (methods run: r²SCAN, r²SCAN+SOC) used 4.9 vCPU-minutes.", "A calculation may also rest on runs that weren't added for it."]}}